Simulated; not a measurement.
{"formula": "MnFe2O4", "space_group": "Fd-3m", "property": "the elastic constants, and the bulk, shear and Young's moduli", "method": {"name": "small strains, starting from the crystal as relaxed in rVV10", "program": "VASP 6.6.1", "run_in": "rVV10", "as_run": ["VASP strained the relaxed crystal, in rVV10."], "in_general": "The cell is strained slightly along each independent direction, its atoms are relaxed, and the elastic constants are read from the stresses, in the ground state's own method and magnetic order. The moduli are Hill's means for a dense polycrystal at 0 K. They say how a perfect crystal gives at first, and nothing of when it yields or breaks. Our DFT code, VASP or ABINIT gives the forces and stresses, and our own scripts fit the constants to them. Outside our DFT code they also relax the atoms, and they correct VASP's stress for its cutoff.", "caveats": ["The ground state's runs didn't search the filling of the open d or f shell, so a state of lower energy, perhaps with a gap, may have been missed.", "It is calculated as a normal spinel, with all the Mn on the tetrahedral sites. Real samples are partly inverted."]}, "notes": ["VASP strained the relaxed crystal, in rVV10."], "values": {"bulk_modulus_in_GPa": null, "shear_modulus_in_GPa": null, "Young's_modulus_in_GPa": null}, "structure": {"origin_choice": 2, "cell": {"a": 8.467}, "sites": [["Mn", "8a", 0.125, 0.125, 0.125], ["Fe", "16d", 0.5, 0.5, 0.5], ["O", "32e", 0.2547, 0.2547, 0.2547]], "relaxed_in": "rVV10", "starting_structure": "a measured one from the Crystallography Open Database"}, "notes_on_the_results": {"notes": ["Stiffness: no result. A strained cell's calculation didn't finish."]}, "run_times": {"this_calculation": ["The learned potential PET-OMat, finite-difference Hessian to precondition DFT's relaxation (14 atoms): 8 s on 4 vCPUs (Intel Xeon).", "VASP, rVV10 relaxation in a fixed cell for the elastic constants, unfinished (14 atoms, 10×10×10 k-mesh, spin-polarised): 6.0 h on 16 vCPUs (AMD EPYC).", "Together these used 96 vCPU-hours."]}}